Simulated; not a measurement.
{"formula": "CaSc2O4", "space_group": "Cmcm", "property": "phonon spectrum", "method": {"name": "harmonic phonons by finite displacements in r²SCAN", "program": "The DFT code for the forces and phonopy 4.13 for the interpolation, with our own scripts for the force constants and sums", "known_error": "In our tests of r²SCAN on insulators without moments, the highest optical frequency at Γ, without any longitudinal shift, was typically 1.3% from the measured one (91 crystals) and the entropy at 298 K 1.2% (62), with nine in ten within about 6 and 4%, but one soft polar mode was 30% too low."}, "notes": ["The force constants are from frozen waves at 12 distinct wavevectors, on a superlattice that is at least 12 Å across.", "The LO–TO splitting is from Born charges and ε∞ found by perturbation theory with r²SCAN.", "The optical frequencies at Γ are without the shift of the longitudinal modes.", "The sums over the modes are given whether or not the crystal survives to each temperature, and leave out anharmonicity and thermal expansion.", "An instability between the calculated wavevectors could be missed, as could a weak one to a uniform strain.", "The Debye temperature is that of a Debye spectrum with the same mean frequency, and can lie far from the usual one, which rests on the sound waves.", "The dispersion's lines are in the reciprocal axes of the conventional cell, and run from Γ up to the wave that doubles the primitive cell. A point with * is interpolated, which is least sure for the lowest branches, and can make a real mode imaginary. At ζ = 0 the longitudinal modes have their shift for that direction.", "Wavevectors q are in the reciprocal axes of the conventional cell. After ≡ comes the shortest equivalent one.", "The remaining notes are on the crystal's structure and ground state.", "The gap in r²SCAN is typically 20 to 30% too narrow, by our tests."], "values": {"has_imaginary_modes": false, "highest_frequency_cm-1": 714, "optical_frequencies_at_gamma_cm-1": [88, 96, 144, 166, 166, 174, 188, 206, 210, 211, 252, 257, 292, 293, 308, 329, 336, 340, 343, 353, 358, 362, 364, 383, 386, 398, 404, 409, 430, 441, 455, 456, 474, 480, 543, 572, 609, 621, 681], "highest_longitudinal_frequency_at_gamma_cm-1": 714, "frequencies_at_zone_boundary_cm-1": {"q = (0, 0, 1/2)": [58, 58, 76, 76, 128, 128, 155, 155, 172, 172, 191, 191, 252, 252, 293, 293, 297, 297, 332, 332, 339, 339, 350, 350, 372, 372, 384, 384, 406, 406, 442, 442, 445, 445, 476, 476, 558, 558, 601, 601, 700, 700], "q = (1, 0, 0) ≡ (0, 1, 0)": [109, 111, 118, 134, 140, 143, 152, 155, 166, 170, 172, 180, 229, 252, 271, 278, 299, 313, 322, 326, 327, 328, 348, 349, 358, 362, 380, 390, 407, 412, 419, 420, 445, 452, 474, 495, 569, 581, 634, 645, 648, 650], "q = (1, 0, 1/2) ≡ (0, 1, 1/2)": [110, 110, 118, 118, 143, 143, 150, 150, 172, 172, 175, 175, 258, 258, 283, 283, 292, 292, 316, 316, 333, 333, 339, 339, 357, 357, 388, 388, 409, 409, 414, 414, 453, 453, 497, 497, 572, 572, 615, 615, 668, 668], "q = (1/2, 1/2, 0)": [129, 144, 168, 170, 194, 205, 232, 234, 241, 253, 264, 265, 296, 300, 320, 331, 337, 346, 351, 357, 369, 376, 377, 386, 390, 395, 401, 402, 416, 430, 436, 439, 445, 465, 473, 479, 485, 503, 551, 572, 584, 614], "q = (1/2, 1/2, 1/2)": [132, 132, 178, 178, 198, 198, 229, 229, 240, 240, 276, 276, 293, 293, 326, 326, 344, 344, 360, 360, 364, 364, 379, 379, 392, 392, 414, 414, 421, 421, 436, 436, 452, 452, 478, 478, 495, 495, 555, 555, 605, 605]}, "dispersion_cm-1": {"(ζ, 0, 0)": {"ζ = 0": [0, 0, 0, 88, 96, 144, 166, 170, 174, 188, 206, 210, 211, 252, 257, 292, 308, 329, 336, 340, 343, 353, 358, 361, 364, 379, 383, 398, 404, 409, 430, 441, 455, 456, 474, 480, 543, 572, 609, 621, 670, 681], "ζ = 1/2": [120, 155, 157, 194, 196, 202, 217, 227, 242, 252, 270, 285, 287, 296, 315, 323, 334, 341, 356, 370, 372, 373, 378, 381, 395, 396, 407, 411, 421, 421, 424, 432, 460, 470, 473, 474, 484, 495, 552, 571, 586, 616], "ζ = 1": [109, 111, 118, 134, 140, 143, 152, 155, 166, 170, 172, 180, 229, 252, 271, 278, 299, 313, 322, 326, 327, 328, 348, 349, 358, 362, 380, 390, 407, 412, 419, 420, 445, 452, 474, 495, 569, 581, 634, 645, 648, 650]}, "(0, ζ, 0)": {"ζ = 0": [0, 0, 0, 88, 96, 144, 166, 166, 174, 188, 206, 210, 217, 252, 264, 292, 293, 308, 329, 336, 343, 351, 358, 361, 364, 383, 386, 398, 404, 409, 430, 438, 455, 456, 474, 480, 543, 570, 609, 621, 671, 681], "ζ = 1/2": [73, 81, 100, 128, 135, 142, 144, 156, 159, 166, 178, 206, 220, 248, 252, 301, 304, 313, 322, 334, 340, 344, 348, 369, 370, 371, 376, 403, 406, 407, 411, 433, 436, 453, 482, 485, 546, 602, 608, 620, 664, 672], "ζ = 1": [109, 111, 118, 134, 140, 143, 152, 155, 166, 170, 172, 180, 229, 252, 271, 278, 299, 313, 322, 326, 327, 328, 348, 349, 358, 362, 380, 390, 407, 412, 419, 420, 445, 452, 474, 495, 569, 581, 634, 645, 648, 650]}, "(0, 0, ζ)": {"ζ = 0": [0, 0, 0, 88, 107, 144, 166, 166, 174, 188, 210, 211, 237, 252, 257, 292, 293, 311, 329, 336, 340, 343, 353, 361, 364, 365, 383, 386, 404, 409, 430, 441, 455, 456, 471, 474, 543, 572, 587, 621, 681, 714], "ζ = 1/4*": [31, 41, 66, 80, 100, 148, 161, 170, 173, 181, 187, 203, 244, 253, 276, 292, 293, 308, 329, 337, 340, 342, 346, 356, 369, 369, 383, 386, 404, 408, 433, 440, 453, 456, 464, 481, 547, 568, 591, 614, 688, 710], "ζ = 1/2": [58, 58, 76, 76, 128, 128, 155, 155, 172, 172, 191, 191, 252, 252, 293, 293, 297, 297, 332, 332, 339, 339, 350, 350, 372, 372, 384, 384, 406, 406, 442, 442, 445, 445, 476, 476, 558, 558, 601, 601, 700, 700]}}, "density_of_states": {"bin_width_cm-1": 40, "percent_of_modes": [0, 0, 2, 7, 8, 7, 7, 8, 13, 13, 11, 9, 3, 2, 4, 3, 2, 0]}, "mean_frequency_cm-1": 350, "mean_frequency_by_element_cm-1": {"Ca": 228, "Sc": 288, "O": 412}, "debye_temperature_of_the_mean_frequency_K": 672, "widest_gap_cm-1": 0, "zero_point_energy_meV_per_atom": 65.1, "vibrational_free_energy_meV_per_atom": {"50 K": 65, "100 K": 64, "200 K": 58, "298 K": 43, "600 K": -36, "1000 K": -198}, "vibrational_entropy_J_per_K_mol_atoms": {"50 K": 0.5, "100 K": 2.9, "200 K": 10.3, "298 K": 17.3, "600 K": 32.5, "1000 K": 44.7}, "isochoric_heat_capacity_J_per_K_mol_atoms": {"50 K": 1.5, "100 K": 6.4, "200 K": 15.2, "298 K": 19.5, "600 K": 23.3, "1000 K": 24.3}, "isochoric_specific_heat_at_298_K_J_per_g_K": 0.702, "mean_on_site_force_constant_N_per_m": {"Ca": 146, "Sc": 261, "O": 173}, "rms_displacement_along_one_axis_at_298_K_Å": {"Ca": 0.078, "Sc": 0.063, "O": 0.072}, "rms_displacement_along_one_axis_at_0_K_Å": {"Ca": 0.047, "Sc": 0.04, "O": 0.054}, "rms_displacement_by_axis_at_298_K_Å": {"Ca": {"a": 0.066, "b": 0.074, "c": 0.091}, "Sc": {"a": 0.064, "b": 0.062, "c": 0.064}, "O": {"a": 0.07, "b": 0.071, "c": 0.074}}}, "structure": {"cell": {"a": 3.111, "b": 10.277, "c": 10.363}, "sites": [["Ca", "4c", 0, 0.1121, 0.25], ["Sc", "8f", 0, 0.3663, 0.0724], ["O", "4a", 0, 0, 0], ["O", "4c", 0, 0.4505, 0.25], ["O", "8f", 0, 0.2657, 0.61]], "relaxed_in": "r²SCAN", "starting_structure": "a calculated one from the Alexandria database"}, "ground_state": {"method": "r²SCAN", "program": "dft", "energy_above_hull_meV_per_atom": 16, "magnetic_order": "none"}, "notes_on_the_results": {"notes": ["The zone's boundary is listed only where a wave doubles the cell. The softest mode there has 56% of its kinetic energy on Sc, 29% on O and 15% on Ca, and moves the atoms mostly along a.", "The spectrum has no gap wider than 6 cm⁻¹.", "The remaining notes are on the crystal's structure and ground state.", "The crystal lies 16 meV per atom above another structure of this formula, a measured one (COD 1528585) in space group Pnma."]}, "run_times": {"this_property": ["r²SCAN single point, 17 runs (14 atoms, 96 k-points): 16 to 33 s each on 4 vCPUs (AMD EPYC), summing to 7.9 min.", "r²SCAN single point, 115 runs: from 11 s (28 atoms, 48 k-points) to 57 s (56 atoms, 24 k-points) on 16 vCPUs (AMD EPYC), summing to 57 min.", "r²SCAN DFPT permittivity and Born charges with their ground state (14 atoms, 80 k-points, further k-points of its own for the field's response): 12 s on 16 vCPUs (AMD EPYC).", "phonopy, phonon spectrum and thermal properties from given force constants (14 atoms): 11 s on 4 vCPUs (Intel Xeon).", "phonopy, phonon density of states from given force constants (14 atoms): 5 s on 4 vCPUs (Intel Xeon).", "phonopy, phonon dispersion from given force constants (14 atoms): 2 s on 4 vCPUs (Intel Xeon).", "Together these used 16 vCPU-hours."]}}